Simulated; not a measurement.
{"formula": "K2Cu3MgF12", "space_group": "R-3m", "property": "magnetic ground state among collinear orders", "method": {"name": "r²SCAN", "program": "dft", "known_error": "On oxides and halides that come out as metals without a U in our tests, it told rightly whether a magnet has a net moment or is an antiferromagnet in 25 of 44, and gave moments to 32 of 38 that have no magnetic order. Its competing phases and elements may have used any of our builds. Put on one zero, their energies agreed within 0.13 meV per atom in nine of ten, but about one magnetic run in fifty ended in another state."}, "notes": ["The moments are spins alone, and a site's is that within a sphere whose radius is about 0.4 of its atom's shortest bond.", "A label such as F1 counts that element's sites, in the structure's order.", "The polarisation is averaged over about 0.1 eV.", "Without a U, r²SCAN can turn an insulating oxide or halide with moments into a metal.", "r²SCAN can give a metal moments that are too large, or that the real one lacks, and can choose the wrong order."], "caution": "Some of these results are doubtful; see the notes after them.", "values": {"magnetic_order": "ferrimagnetic", "kind_of_order_is_decided_in_this_method": false, "net_moment_μB_per_formula_unit": 1.52, "magnetisation_T": 0.069, "site_moments_μB": {"Cu": [1.05, -1.07], "F1": [0.14, 0.0], "F2": [0.09, -0.09]}, "spin_polarisation_at_fermi_level_percent": 49, "list_of_orders": [{"order": "the ground state's order (spins opposed in 2/3 of the Cu–Cu pairs at 3.60 Å, 2/3 at 6.09 Å and 2/3 at 6.24 Å)", "energy_meV_per_magnetic_atom": -9.4}, {"order": "spins opposed in 2/3 of the Cu–Cu pairs at 3.60 Å, 1/3 at 6.09 Å and 2/3 at 6.24 Å", "energy_meV_per_magnetic_atom": -8.5}, {"order": "spins opposed in none of the Cu–Cu pairs at 3.60 Å, all at 6.09 Å and none at 6.24 Å", "energy_meV_per_magnetic_atom": -2.5}, {"order": "spins opposed in 2/3 of the Cu–Cu pairs at 3.60 Å, 2/3 at 6.09 Å and 1/3 at 6.24 Å", "energy_meV_per_magnetic_atom": -2.1}, {"order": "parallel spins", "energy_meV_per_magnetic_atom": 0}]}, "structure": {"cell": {"a": 7.21, "c": 17.13}, "sites": [["K", "6c", 0, 0, 0.352], ["Cu", "9d", 0.5, 0, 0.5], ["Mg", "3a", 0, 0, 0], ["F", "18h", 0.1281, 0.8719, 0.1903], ["F", "18h", 0.1341, 0.8659, 0.9398]], "relaxed_in": "r²SCAN", "starting_structure": "a calculated one from the Alexandria database"}, "ground_state": {"method": "r²SCAN", "program": "dft", "energy_above_hull_meV_per_atom": 7}, "notes_on_the_results": {"notes": ["By their coarse meshes of k-points, the list's energies can be several meV off.", "The magnetic order is undecided, since the lowest states are too close to rank with confidence. One of them has opposed spins and no net moment, and the values are for another. Spins are opposed in 2/3 of the Cu–Cu pairs at 3.61 Å.", "This is the lowest state found from eight collinear starts. The list's distances and energies, per Cu, are from rougher runs with fewer k-points, on the structure relaxed from parallel spins. With the two compared states relaxed and with the full k-points, this state lies 10.9 meV per Cu below parallel spins. The list leaves out further states, from −1.3 up.", "In its magnetic order, a distortion strains the crystal by up to 1.0% and shifts atoms by up to 0.05 Å, which is averaged out in the structure that is given. Before that averaging, 2/3 of Cu has 6 F (2 at 1.87, 2 at 1.90 and 2 at 1.95 Å) and 1/3 has 6 F (2 at 1.86 and 4 at 1.93 Å).", "The ground state's Fermi level lies about 0.4 eV above a gap of about 0.7 eV, with 1 electron between them for every 18 atoms. It isn't a half-metal: the majority spin has a gap of 0.99 eV, but the Fermi level lies 0.07 eV above it."]}}